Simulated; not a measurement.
{"formula": "InAl3P4", "space_group": "P-43m", "property": "a dopant's or impurity's charge states, levels and formation energy", "of": {"defect": "Sn on Al's site"}, "series": ["Guests on Al's site in InAl3P4 (P-43m)", "Sn on Al's site in different crystals"], "results": {"r²SCAN": {"method": {"name": "r²SCAN supercell at one k-point, searched from several starting structures in PBEsol, corrected for its size, and set against HSE06's band edges, with the energies of the states that are stable or nearly so from a larger supercell of 96 atoms", "program": "VASP 6.6.1 for the supercells and the alignment of the band edges, and our DFT code for the host's permittivities, gap in HSE06 and competing phases, with our own scripts for the search, the relaxations and the size correction", "known_error": "As it's run here, 16 levels of single donors were 0.12 eV from measured ones on average, or 39% of their mean depth. It gave no value for 4 more, which may be the harder ones. The tests of the method as it's run here weren't blind: the calculation, and our rules for which values count, were refined after results on those cases had been seen, though nothing was fitted to them. With earlier builds and no larger supercell, a blind test missed our pass mark on 20 donors, whose depths were 0.15 eV from measured ones on average (75% of the mean depth). Formation energies were checked only for 8 interstitial 3d metals in Si, and were 0.43 eV (16%) from measured ones on average, and mostly too low.", "formation_energies": "They are VASP's, all shifted by under 0.01 eV, which is our DFT code's difference from it on single points at a charge of +1, each with its own elements. That is because VASP's PAW files here are lighter."}, "values": {"stable_charges": [1, 0], "further_charges_may_be_stable": true, "transition_levels": [{"charges": "+1/0", "above_valence_band_eV": null, "below_conduction_band_eV": null}], "formation_energy_with_fermi_level_at_valence_band_top_eV": {"+1": -1.13, "0": null, "-1": 3.85}, "formation_energy_with_fermi_level_in_mid_gap_eV": 0.07, "growth_for_these_energies": {"favours_the_defect": "most", "chemical_potentials_from_elements_at_0_K_eV": {"Sn": 0.0, "Al": -1.39}, "in_equilibrium_with": ["the phases into which the crystal would decompose, in its place", "solid SnP from our own calculations", "solid AlP from the Materials Project"]}, "unpaired_electrons": {"+1": 0, "0": 1}}, "bader_charges": {"method": "Bader's partition of r²SCAN's density in our DFT code, on VASP's structures and spins, in units of e. They are usually much smaller than formal charges.", "by_the_cell's_charge": {"+1": {"guest": 1.08, "atom_that_it_replaces": 2.2, "nearest_neighbours": [{"element": "P", "count": 4, "mean_charge": -1.49, "in_the_perfect_crystal": -1.89}]}}}, "second_code": {"method": "Our DFT code repeated the stable states in r²SCAN as single points on VASP's structures and spins, with its own PAW files and its own energies of the elements. It then searched each for a lower electronic state, with the spin free and the atoms held. The structures, the band edges, any change in a larger supercell and any hydrogen-like estimate are taken from the first calculation, so those aren't checked. For a localised carrier only the closed shell at its structure was repeated, since its energy is taken from that.", "formation_energy_from_the_elements_in_mid_gap": {"VASP_eV": 1.46, "dft_eV": 1.46, "difference_as_percent": 0.0}, "search_by_charge": {"+1": "It found no state more than 0.05 eV lower."}}}, "HSE06": {"method": {"name": "HSE06 supercell at one k-point, with the atoms relaxed from where r²SCAN left them after a search in PBEsol, and corrected for its size, with r²SCAN's changes of energy in a larger supercell of 96 atoms", "program": "Our DFT code, after the semilocal runs in VASP 6.6.1, with our own scripts for the search, the relaxations and the size correction", "known_error": "As it's run here, 19 levels of single donors were 0.10 eV from measured ones on average, or 32% of their mean depth. It gave no value for 1 more, which may be the harder ones. The tests of the method as it's run here weren't blind: the calculation, and our rules for which values count, were refined after results on those cases had been seen, though nothing was fitted to them. With an earlier build of VASP, no larger supercell and the atoms held, a blind test missed our pass mark on 20 donors, whose depths were 0.13 eV from measured ones on average (59% of the mean depth)."}, "values": {"stable_charges": [1, 0], "further_charges_may_be_stable": true, "transition_levels": [{"charges": "+1/0", "above_valence_band_eV": null, "below_conduction_band_eV": null}]}}, "DD-RSH-CAM": {"method": {"name": "DD-RSH-CAM supercell at one k-point, with the atoms relaxed from where r²SCAN left them after a search in PBEsol, and corrected for its size, with r²SCAN's changes of energy in a larger supercell of 96 atoms", "program": "Our DFT code, after the semilocal runs in VASP 6.6.1, with our own scripts for the search, the relaxations and the size correction", "known_error": "As it's run here, 20 levels of single donors were 0.15 eV from measured ones on average, or 50% of their mean depth, and mostly too deep. The tests of the method as it's run here weren't blind: the calculation, and our rules for which values count, were refined after results on those cases had been seen, though nothing was fitted to them. With an earlier build of VASP, no larger supercell and the atoms held, a blind test missed our pass mark on 17 donors, whose depths were 0.19 eV from measured ones on average (79% of the mean depth)."}, "values": {"host_band_gap_eV": 2.55, "stable_charges": [1, 0], "further_charges_may_be_stable": true, "transition_levels": [{"charges": "+1/0", "above_valence_band_eV": 2.36, "below_conduction_band_eV": 0.19}]}}}, "formation_energy_from_the_elements_in_mid_gap": {"about": "The guest comes from its element at 0 K, and any atom that it replaces returns to its own, so no compound limits their chemical potentials. The Fermi level is in the middle of HSE06's gap, and each method has its own lowest charge there. The elements have r²SCAN's structures and magnetic orders in each method, but for weak moments and moves worth under 0.05 eV, and any change that r²SCAN found in a larger supercell is added in each. Unless it's noted otherwise, the r²SCAN and rev-vdW-DF2 values are VASP's, shifted by our DFT code's difference from it on single points in r²SCAN. The HSE06 value comes from the same code and supercells as its levels, with no dispersion forces. The rev-vdW-DF2 value comes from single points in VASP on r²SCAN's structures and spins, at each charge within 0.5 eV of the lowest in r²SCAN. HSE06's and rev-vdW-DF2's formation energies haven't been checked against measurements.", "r²SCAN": {"program": "VASP, shifted towards our DFT code", "charge": 1, "energy_eV": 1.46}, "HSE06": {"program": "our DFT code", "charge": 1, "energy_eV": 1.46, "by_charge_with_fermi_level_at_valence_band_top_eV": {"+1": 0.26}}, "rev-vdW-DF2": {"program": "VASP, shifted towards our DFT code", "charge": 1, "energy_eV": 1.48}, "agreement": {"on_the_sign": "they agree", "spread_eV": 0.02, "spread_as_percent_of_the_mean_size": 1}}, "explaining_quantities": {"about": "These are for the first supercell, and the charges that came out stable, except those whose energy is only an estimate. Each functional relaxes from the last one's structure, and stops once it's predicted to gain under 8 meV more (16 in r²SCAN, after its first step), so distances may be a few hundredths of an Å off its own minimum, or still the last one's. One k-point can split bonds that should be equal, by as much as 6% for a soft centre in a narrow gap, and so a splitting of that size doesn't show a real distortion. A guest's move off its site may be false too. Orbitals are Kohn–Sham ones at the supercell's one k-point, which misses the band edges, and count from that functional's own valence-band top with no correction for the cell's charge, so they aren't transition levels. The nearest atoms needn't all be bonded.", "host_band_edges_on_r²SCAN's_structure_with_the_mean_potentials_aligned": {"r²SCAN": {"valence_band_top_eV": 0.0, "conduction_band_bottom_eV": 2.06}, "HSE06": {"valence_band_top_eV": -0.28, "conduction_band_bottom_eV": 2.12}}, "host_static_permittivity_in_r²SCAN_principal_values": [10.2, 10.2, 10.2], "r²SCAN": {"moments_and_shares": "within VASP's atomic spheres", "nearest_atoms_of_the_replaced_atom_Å": {"P": [2.38, 2.38, 2.38, 2.38]}, "by_charge": {"+1": {"no_atom_moved_in_this_functional": true, "nearest_atoms_Å": {"P": [2.52, 2.52, 2.52, 2.52]}, "guest_off_its_site_Å": 0.0, "largest_move_of_a_host_atom_Å": 0.14, "the_cell's_moment_μB": 0, "highest_filled_orbital": {"eV": -0.5, "percent_on_the_guest": 1}, "lowest_empty_orbital": {"eV": 2.21, "percent_on_the_guest": 28}}, "0": {"is_settled": false, "nearest_atoms_Å": {"P": [2.59, 2.6, 2.6, 2.6]}, "guest_off_its_site_Å": 0.02, "largest_move_of_a_host_atom_Å": 0.23, "percent_of_the_trapped_carrier_on_the_guest": 35}}}, "HSE06": {"moments_and_shares": "Hirshfeld's and Voronoi's, in our DFT code", "nearest_atoms_of_the_replaced_atom_Å": {"P": [2.38, 2.38, 2.38, 2.39]}, "by_charge": {"+1": {"nearest_atoms_Å": {"P": [2.5, 2.5, 2.5, 2.5]}, "guest_off_its_site_Å": 0.0, "largest_move_of_a_host_atom_Å": 0.12, "the_cell's_moment_μB": 0, "highest_filled_orbital": {"eV": -0.54, "percent_on_the_guest": 1}, "lowest_empty_orbital": {"eV": 2.64, "percent_on_the_guest": 7}}}}, "DD-RSH-CAM": {"moments_and_shares": "Hirshfeld's and Voronoi's, in our DFT code", "nearest_atoms_of_the_replaced_atom_Å": {"P": [2.38, 2.38, 2.38, 2.38]}, "by_charge": {"+1": {"no_atom_moved_in_this_functional": true, "nearest_atoms_Å": {"P": [2.52, 2.52, 2.52, 2.52]}, "guest_off_its_site_Å": 0.0, "largest_move_of_a_host_atom_Å": 0.14, "the_cell's_moment_μB": 0, "highest_filled_orbital": {"eV": -0.54, "percent_on_the_guest": 1}, "lowest_empty_orbital": {"eV": 2.8, "percent_on_the_guest": 7}}, "0": {"nearest_atoms_Å": {"P": [2.56, 2.57, 2.58, 2.58]}, "guest_off_its_site_Å": 0.08, "largest_move_of_a_host_atom_Å": 0.24, "the_cell's_moment_μB": 1, "moment_on_the_guest_μB": 0.14, "highest_filled_orbital": {"eV": 2.18, "percent_on_the_guest": 14}, "lowest_empty_orbital": {"eV": 2.82, "percent_on_the_guest": 8}}}}}, "structure": {"host": {"relaxed_in": "r²SCAN", "relaxed_by": "our DFT code", "cell": {"a": 5.579}, "sites": [["In", "1a", 0, 0, 0], ["Al", "3c", 0, 0.5, 0.5], ["P", "4e", 0.261, 0.261, 0.261]], "starting_structure": "an ordered model of a disordered alloy, made by putting other elements into a structure from the Materials Project or the Crystallography Open Database and relaxing it with the learned potential PET-OMat"}, "defect_in_r²SCAN": {"supercell_vectors_Å": [[-5.579, -5.579, 5.579], [-5.579, 5.579, 5.579], [-5.579, 0.0, -11.159]], "the_16_nearest_atoms_from_the_guest_by_charge_Å": {"+1": [["P", 1.53, 1.42, 1.42], ["P", -1.53, 1.42, -1.42], ["P", 1.53, -1.41, -1.42], ["P", -1.53, -1.41, 1.42], ["Al", 2.82, -2.81, 0.03], ["Al", -2.82, -2.81, -0.03], ["Al", 2.82, 0.03, -2.82], ["Al", -2.82, 0.03, 2.82], ["Al", 2.82, -0.02, 2.83], ["Al", -2.82, -0.02, -2.83], ["Al", -2.83, 2.83, 0.02], ["In", -0.04, -2.82, -2.83], ["In", 0.03, -2.82, 2.83], ["Al", 2.83, 2.83, -0.01], ["In", -0.02, 2.84, 2.83], ["In", 0.02, 2.84, -2.83]], "0, not settled": [["P", 1.58, -1.48, -1.43], ["P", -1.58, -1.47, 1.45], ["P", 1.6, 1.44, 1.46], ["P", -1.61, 1.45, -1.45], ["In", 0.01, 2.81, -2.81], ["Al", 2.84, -0.02, -2.8], ["In", 0.0, 2.82, 2.83], ["In", -0.02, -2.84, -2.81], ["Al", -2.83, -0.01, 2.82], ["Al", 2.84, 2.82, 0.01], ["Al", -2.85, -0.02, -2.82], ["In", 0.02, -2.84, 2.83], ["Al", -2.85, 2.82, 0.01], ["Al", 2.84, -0.02, 2.84], ["Al", -2.84, -2.84, 0.01], ["Al", 2.85, -2.84, 0.02]]}}}, "notes": {"on all the methods": ["Charges from +1 to −1 were calculated, in a supercell of 48 atoms whose images lie 9.7 Å apart. There, at one mean-value k-point, away from Γ, VASP relaxed 33 defect structures with PBEsol, and then, with r²SCAN, the best at each charge that the defect held. A relaxation stops, often at its first step in the second functional, once it is predicted to gain under 4 meV more in the first or 8 meV in the second (16 after its first step), and that gain is counted. One that runs out of steps may have up to 50 meV left. The size correction (after Kumagai and Oba) uses a static permittivity of 10.2. Of the structures in PBEsol, 20 began from random distortions, at charges of +1, 0 and −1. Where PBEsol left other forms near the best there, the lowest few were relaxed in r²SCAN too. Last, three in PBEsol began from the best structure of a nearby charge. That stage found no clearly lower state that is counted.", "Only the nearest neighbours are listed, so longer bonds may be left out.", "Every value leaves out spin–orbit coupling, which in r²SCAN narrows the host's gap by 0.04 eV (2%).", "The host was relaxed with its symmetry kept. On a coarser k-mesh that both codes took, VASP's gap with the supercell's PAW files differs from our DFT code's in HSE06 by +0.001 eV (+0.1%), and in DD-RSH-CAM by +0.004 eV (+0.1%).", "DD-RSH-CAM's share of exact exchange comes from the electronic permittivity in r²SCAN, and wasn't made self-consistent. Fitted to the screening in the random-phase approximation on r²SCAN's bands, its inverse range is 1.23 Å⁻¹.", "The search can still miss a lower structure. In 91 settled defects of a random sample, twelve further random starting structures at each charge that they held lowered the least energy at some Fermi level by over 0.1 eV in 11, in r²SCAN's first supercell. The median of those falls was 0.4 eV (17% of the gap), and the largest 1.9 eV. Counting unstable charges too, 27 of 424 states fell by over 0.1 eV. This record's values include no such further random structures.", "To scale any error here, 0.1 eV is 4.2% of this crystal's gap in HSE06. The tests and other runs of ours that the methods' notes cite mostly used earlier builds of the programs."], "on r²SCAN": ["Aligned by the mean electrostatic potential, HSE06's valence-band top lies 0.28 eV below r²SCAN's, and its conduction-band bottom 0.06 eV above r²SCAN's, whose gap is 2.06 eV with the supercell's settings. Unless it is said below, a deep level stays put while those edges move, so its depth changes by that edge's shift.", "With r²SCAN, VASP also relaxed the states that are stable or nearly so in a larger supercell, of 96 atoms whose images lie 13.7 Å apart, and corrected them likewise. That changed their energies by −0.01 eV at +1, −0.04 eV at 0, −0.07 eV at 0 with the electron trapped and +0.15 eV at −1. The results include those changes, while the structures are the first cell's. Any other charge takes the change of the nearest one that was repeated without a trapped carrier. Counting from the valence-band top, the first cell alone gave (+1/0) at 2.11 eV. Not all of that is settled.", "It isn't known whether the defect can turn negative.", "At a charge of +1, it has 4 P at 2.52 Å, where Al had 4 P at 2.38 Å. At a charge of 0 the defect has the localised electron. 35% of its orbital is on one Sn, with 44% in all on four P nearby. The Sn's 4 bonds to P, of 2.52 Å, lengthen by 0.08 Å.", "These energies put the crystal 12 meV per atom above its competing phases of other formulas, which is within the functional's error, so it is taken as level with them, which narrows the chemical potentials' range or fixes them.", "The following capture's numbers are only for information, and aren't settled, since the energy of one of its two charges isn't. At a charge of 0 the defect can capture a hole from the valence-band top, which frees 2.05 eV. The atoms then move, by 1.3 amu^½ Å in mass-weighted distance, and give 0.31 eV to phonons, so the emission peaks at 1.74 eV. That relaxation includes its change of +0.07 eV from the first supercell to the larger one in r²SCAN. Of the first supercell's 0.24 eV, 0.05 eV is the correction for the cell's size, mostly for the ions' polarisation beyond it. The motion and its forces are only those within the cell. By the forces that set off that motion, the phonons' mean energy is 39 meV, and so the Huang–Rhys factor is 8.0. That makes the band 0.26 eV wide at half its height in the cold, and 0.32 eV at 300 K. The two states' parabolas cross 2.4 eV up, which is the classical barrier to capture without light. Any error in HSE06's gap passes into these energies.", "At a charge of 0 the electron is loosely trapped. In our tests such ones came out up to 1.1 eV deeper than in HSE06, so that charge's energy and levels aren't settled.", "These numbers aren't settled, and are only for information. With the Fermi level at the valence-band top, the formation energy came out at 0.93 eV at a charge of 0. A localised carrier's energy is from an orbital of the distorted cell without it, and moves with its band edge from r²SCAN to HSE06. Counted from the valence-band top, the runs put the level (+1/0) at 2.05 eV.", "With the Fermi level less than 1.13 eV above the valence-band top its energy is below zero, so it would form until it had pushed the Fermi level back.", "HSE06 often makes so wide a gap too narrow, by a few tenths of an eV or, in the widest, by over 2 eV, so levels may lie further from one edge or both than is given, and one just inside the true gap may be missed. The edges' error also passes into the formation energies of charged states, and of those with a shallow or localised carrier.", "The chemical potentials rest on energies at 0 K in r²SCAN, by our DFT code, of the elements, the host and any competing phases, each relaxed within its symmetry and searched for lower magnetic states in small cells. Those phases were picked from lists of known and predicted crystals by earlier calculations and learned potentials' estimates, so one may have been missed. Unmeasured cells that seem to be only the host with a little of the guest weren't counted.", "The formation energy depends only on the difference between the two chemical potentials, and other pairs may give the same."], "on HSE06": ["Our DFT code then relaxed the perfect cell and four of the defect's structures in HSE06, on the same lattice. The perfect cell's atoms moved by up to 0.01 Å, which gained 0.00 eV, and the defect's structures were given the same moves beforehand. The valence-band top and the gap of 2.40 eV are HSE06's by our DFT code for the crystal's own cell, whose atoms were relaxed likewise, but on a k-mesh and with its symmetry kept. That hardly changed the gap.", "At each structure's end our DFT code searched for a lower electronic state, with the net spin free. The atoms were held in that search, so it can miss a state that is lower only once they have moved. For the states that count it found none more than 0.03 eV lower.", "With r²SCAN, VASP also relaxed the states that are stable or nearly so in a larger supercell, of 96 atoms whose images lie 13.7 Å apart, and corrected them likewise. That changed their energies by −0.01 eV at +1, −0.07 eV at 0 and +0.15 eV at −1. HSE06 wasn't run in that cell, and its energies at those charges are given the same changes. Any other charge takes the change of the nearest one that was repeated without a trapped carrier. Where its own electron is spread and not trapped, that state takes the change of the one without it.", "As the Fermi level rises through the gap, the defect's charge goes from +1 to 0. (+1/0) isn't settled: at a charge of 0, the study in r²SCAN, with self-interaction taken out, traps its electron, and the hybrid binds it less than that study does, and by under 0.6 eV if at all, starting from a structure from that study. It isn't known whether the defect can turn negative.", "Counting from the valence-band top, the study from r²SCAN's energies, in the same gap, has (+1/0) at 2.05 eV. That study's energy at a charge of 0 isn't plain r²SCAN's, whose self-interaction tends to spread a carrier. The trapped electron's energy is taken from its orbital, as calculated in the same structure without that carrier. Not all of that study's levels are settled.", "At a charge of +1, it has 4 P at 2.50 Å, where Al had 4 P at 2.38 Å.", "The defect's own relaxation in HSE06 gained 0.00 eV at +1 and 0.01 eV at −1. With self-interaction taken out, the study in r²SCAN traps an electron 0.35 eV from the conduction-band bottom, at a charge of 0. Methods can differ by half an eV or more on such a carrier, even on one structure.", "These further numbers aren't settled. A state at a charge of 0 isn't counted, since a carrier is bound less than in r²SCAN with its self-interaction taken out. If it is counted, then by HSE06's own states, at +1, 0 and −1, (+1/0) lies 0.13 eV below the conduction-band bottom.", "No starting structure put a second electron into the first one's distortion, so a state with two may lie lower than any here, which would deepen its level or add one.", "HSE06 often makes so wide a gap too narrow, by a few tenths of an eV or, in the widest, by over 2 eV, so levels may lie further from one edge or both than is given, and one just inside the true gap may be missed."], "on DD-RSH-CAM": ["Our DFT code then relaxed the perfect cell and four of the defect's structures in DD-RSH-CAM, on the same lattice. The perfect cell's atoms hardly moved. The valence-band top and the gap of 2.55 eV are DD-RSH-CAM's by our DFT code for the crystal's own cell, whose atoms were relaxed likewise, but on a k-mesh and with its symmetry kept. That hardly changed the gap. DD-RSH-CAM's share of exact exchange falls from 100% at short range to 13% at long range, which is the inverse of the crystal's electronic permittivity, and is half way between at 0.4 Å.", "At each structure's end our DFT code searched for a lower electronic state, with the net spin free. The atoms were held in that search, so it can miss a state that is lower only once they have moved. For the states that count it found none more than 0.03 eV lower.", "With r²SCAN, VASP also relaxed the states that are stable or nearly so in a larger supercell, of 96 atoms whose images lie 13.7 Å apart, and corrected them likewise. That changed their energies by −0.01 eV at +1, −0.07 eV at 0 and +0.15 eV at −1. DD-RSH-CAM wasn't run in that cell, and its energies at those charges are given the same changes. Any other charge takes the change of the nearest one that was repeated without a trapped carrier. Where its own electron is spread and not trapped, that state takes the change of the one without it.", "No negative state was found to be stable in the gap (but no starting structure put a second electron into the first one's distortion).", "Counting from the valence-band top, the study from r²SCAN's energies, in HSE06's gap of 2.4 eV, has (+1/0) at 2.05 eV. That puts (+1/0) 0.35 eV below HSE06's conduction-band bottom. That study's energy at a charge of 0 isn't plain r²SCAN's, whose self-interaction tends to spread a carrier. The trapped electron's energy is taken from its orbital, as calculated in the same structure without that carrier. Not all of that study's levels are settled.", "At a charge of +1, it has 4 P at 2.52 Å, where Al had 4 P at 2.38 Å. At a charge of 0, with one unpaired electron and 41% of the atoms' spin on one Sn and three P, it has 4 P at 2.57 Å, where Al had 4 P at 2.38 Å.", "The defect's own relaxation in DD-RSH-CAM gained 0.00 eV at +1, 0.01 eV at 0 and 0.01 eV at −1. With self-interaction taken out, the study in r²SCAN traps an electron 0.35 eV from the conduction-band bottom, at a charge of 0. Methods can differ by half an eV or more on such a carrier, even on one structure.", "That relaxation includes its change of +0.07 eV from the first supercell to the larger one in r²SCAN. Of the first supercell's 0.21 eV, 0.05 eV is the correction for the cell's size, mostly for the ions' polarisation beyond it. The motion and its forces are only those within the cell. By the forces that set off that motion, the phonons' mean energy is 38 meV, and so the Huang–Rhys factor is 7.2. That makes the band 0.24 eV wide at half its height in the cold, and 0.31 eV at 300 K. The two states' parabolas cross 3.9 eV up, which is the classical barrier to capture without light. Any error in DD-RSH-CAM's gap passes into these energies. Stiff modes rule the phonons' mean energy, so the Huang–Rhys factor is a lower bound. This hybrid's light, as it's calculated here, wasn't checked against measurement."]}, "run_times": ["HSE06 single point, with a search for lower states, in our DFT code (48 atoms): 54 s on 8 vCPUs (AMD EPYC).", "HSE06 relaxation, with a search for lower states, in our DFT code, 5 runs (48 atoms): 34 to 393 s each on 8 vCPUs (AMD EPYC, Intel Xeon).", "HSE06 band edges of the host in our DFT code, 2 runs (8 atoms): 5 to 9 s each on 16 vCPUs (AMD EPYC).", "HSE06 relaxation of the host's own cell in our DFT code (8 atoms): 13 s on 8 vCPUs (AMD EPYC).", "DD-RSH-CAM single point, with a search for lower states, in our DFT code, 2 runs (48 atoms): 67 to 101 s each on 8 vCPUs (AMD EPYC, Intel Xeon).", "DD-RSH-CAM relaxation, with a search for lower states, in our DFT code, 5 runs (48 atoms): 33 to 568 s each on 8 vCPUs (AMD EPYC, Intel Xeon).", "DD-RSH-CAM band edges of the host in our DFT code, 2 runs (8 atoms): 6 to 10 s each on 16 vCPUs (AMD EPYC).", "DD-RSH-CAM relaxation of the host's own cell in our DFT code (8 atoms): 36 s on 8 vCPUs (Intel Xeon).", "HSE06 single point of a reference in our DFT code, 2 runs (1 to 2 atoms): 11 to 12 s each on 8 vCPUs (AMD EPYC).", "r²SCAN single point, with a search for lower states, in our DFT code, 3 runs (48 atoms): 22 to 63 s each on 8 vCPUs (AMD EPYC, Intel Xeon).", "r²SCAN single point of a reference in our DFT code, 2 runs (1 to 2 atoms): 5 to 7 s each on 8 vCPUs (AMD EPYC, Intel Xeon)."]}